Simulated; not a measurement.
{"formula": "Cu3PSe3S", "space_group": "Cm", "property": "band gap", "method": {"name": "HSE06, without phonons or spin–orbit coupling, but for the values that name the coupling", "program": "dft", "known_error": "In our tests on 80 compounds of Cu or Ag, HSE06 missed the measured gap by 0.35 eV on average, and was usually too narrow."}, "notes": ["Coordinates of k are in the reciprocal axes of the conventional cell."], "structure": {"cell": {"a": 7.631, "b": 7.695, "c": 6.525, "beta": 125.22}, "sites": [["Cu", "2a", 0, 0, 0], ["Cu", "4b", 0.0212, 0.2647, 0.5258], ["P", "2a", 0.5214, 0, 0.0083], ["Se", "2a", 0.1549, 0, 0.7592], ["Se", "4b", 0.1386, 0.2603, 0.2569], ["S", "2a", 0.6314, 0, 0.7751]], "relaxed_in": "r²SCAN", "starting_structure": "a calculated one from the Open Quantum Materials Database"}, "values": {"band_gap_eV": 1.13, "gap_type": "indirect", "valence_top_at": "Γ", "conduction_bottom_at": "zone-boundary point k = (0, 1, 0)", "least_direct_gap_eV": 1.26, "least_direct_gap_at": "Γ", "band_gap_with_spin_orbit_eV": 1.11}, "ground_state": {"method": "r²SCAN", "program": "dft", "energy_above_hull_meV_per_atom": 11, "band_gap_eV": 0.43, "magnetic_order": "none"}, "notes_on_the_results": {"notes": ["The gap with spin–orbit coupling is HSE06's, less the 0.02 eV that the coupling takes from the gap in r²SCAN on this structure.", "The remaining notes are on the crystal's structure and ground state.", "The crystal lies 11 meV per atom above another structure of this formula, one from our own calculations in space group Pmn2_1."]}, "run_times": {"this_property": ["HSE06 single point with band energies (8 atoms, 100 k-points, bands at 3 k-points): 95 s on 16 vCPUs (AMD EPYC).", "r²SCAN+SOC single point with band energies (8 atoms, 100 k-points, with a search for the band edges): 1.8 min on 16 vCPUs (AMD EPYC).", "Together these used 54 vCPU-minutes.", "Of these, the runs added for a study of the band edges with spin–orbit coupling used 29 vCPU-minutes."]}}